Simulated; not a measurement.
{"formula": "FeGeSbO6", "space_group": "P4_2nm", "property": "refractive index and optical absorption", "method": {"name": "r²SCAN+U by independent particles, moved to HSE06's gap, without excitons, local fields, phonons or spin–orbit coupling", "program": "dft", "known_error": "We have no test on magnets, and in our tests on 54 other crystals with direct gaps over 1.2 eV, it missed the refractive index measured below the gap by 3% on average."}, "notes": ["In a magnet one shift for all transitions is crude, and those within an ion's own shell, which colour many such crystals, are missing. If p, d or f levels of Sb form a band edge, spin–orbit coupling mixes them, which can brighten a weak or forbidden transition, though not one that parity forbids.", "The onsets share the error of HSE06's gap. In our tests on 44 magnetic insulators of 3d metals, HSE06 missed the measured gap, mostly an edge of absorption, by 0.7 eV on average, and was usually too wide.", "The remaining notes are on the crystal's structure and ground state.", "In our tests on oxides, the gap in r²SCAN with a U missed measured ones by 0.5 eV on average, and was about as often too wide as too narrow.", "r²SCAN+U can choose the wrong magnetic order, or give one to a crystal that really has none."], "caution": "Some of these results are doubtful; see the notes after them.", "structure": {"cell": {"a": 4.569, "c": 9.025}, "sites": [["Fe", "2a", 0, 0, 0], ["Ge", "2a", 0, 0, 0.3323], ["Sb", "2a", 0, 0, 0.6668], ["O", "4c", 0.1918, 0.1918, 0.1741], ["O", "4c", 0.1893, 0.1893, 0.4936], ["O", "4c", 0.2037, 0.2037, 0.8306]], "relaxed_in": "r²SCAN+U (U = 2.5 eV on Fe)", "starting_structure": "a guess, made by putting other elements into another crystal's structure, and relaxing or resizing it with learned potentials"}, "values": {"refractive_index_at_long_wavelengths": 2.05, "electronic_permittivity": 4.18, "refractive_index_at_589_nm": 2.1, "refractive_index_at_589_nm_by_polarisation": {"across c": 2.07, "along c": 2.17}, "birefringence_at_long_wavelengths": 0.102, "birefringence_at_589_nm": 0.106, "abbe_number": 24, "onset_of_direct_absorption_at_1_per_μm_eV": 3.89, "onset_above_band_gap_eV": 0.38, "onset_of_direct_absorption_at_10_per_μm_eV": 4.1, "direct_absorption_at_589_nm_per_μm": 0, "efficiency_of_an_ideal_solar_cell_0.5_μm_thick_by_direct_absorption_percent": 0.1}, "ground_state": {"method": "r²SCAN+U", "program": "dft", "energy_above_hull_meV_per_atom": 8, "magnetic_order": "antiferromagnetic"}, "notes_on_the_results": {"notes": ["Every transition is moved up by 1.06 eV, which makes the least direct gap 3.50 eV, as in HSE06. That is also its band gap.", "The transition across r²SCAN+U's least direct gap is forbidden or nearly so: its Kane energy 2|p|²/m is under 0.01 eV. The first transition at that point whose mean Kane energy is 1 eV or more lies 0.92 eV higher.", "Direct absorption that is under 1 per μm, but can still matter in a thick piece, begins at the least direct gap of 3.50 eV.", "The polarisations' onsets lie close together: their spread, from where one reaches 1 per μm to where all do, is 0.06 eV.", "Up to 11 eV, the mean ε₂, smoothed, has peaks of 4.0 at 5.2 eV and 3.0 at 9.5 eV.", "The order of its spins splits polarisations that the given structure makes alike, so the spread of the onsets is unsure, and the birefringence may owe something to that order."]}, "run_times": {"this_property": ["HSE06 single point with band energies (36 atoms, 45 k-points, bands at 9 k-points, spin-polarised): 3.2 min on 32 vCPUs (AMD EPYC).", "r²SCAN+U single point with independent-particle optics, 2 runs (36 atoms, 96 k-points, spin-polarised): 79 s (1 k-point for the optics, 68 empty bands) and 39 min (110 empty bands) on 16 vCPUs (AMD EPYC).", "Together these used 12 vCPU-hours."]}}